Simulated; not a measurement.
{"formula": "AgMg2InSe4", "space_group": "Cm", "property": "spin–orbit splittings at the band edges", "method": {"name": "r²SCAN with spin–orbit coupling", "program": "dft", "known_error": "In our tests on 11 semiconductors with no atom heavier than tellurium, r²SCAN's split-off energies were typically 5% under the measured ones (in Carrier and Wei, arXiv:cond-mat/0403409), while its gaps are usually too narrow, and its spin splittings have had only one test against measurement (Sakano et al., arXiv:1205.3005)."}, "notes": ["The bands, and so the gap, were made self-consistent with spin–orbit coupling, with no atom moved.", "Coordinates of k are in the reciprocal axes of the conventional cell.", "The remaining notes are on the crystal's structure and ground state.", "r²SCAN+rVV10 puts Cu's and Ag's filled d levels too high, so such a compound's gap is typically 0.6 to 1.1 eV too narrow, and can close."], "caution": "Some of these results are doubtful; see the notes after them.", "structure": {"cell": {"a": 15.444, "b": 4.238, "c": 7.34, "beta": 117.11}, "sites": [["Ag", "2a", 0, 0, 0], ["Mg", "2a", 0.2277, 0, 0.5757], ["Mg", "2a", 0.7388, 0, 0.0929], ["In", "2a", 0.4761, 0, 0.52], ["Se", "2a", 0.1876, 0, 0.2022], ["Se", "2a", 0.413, 0, 0.7843], ["Se", "2a", 0.6687, 0, 0.6945], ["Se", "2a", 0.9296, 0, 0.2799]], "relaxed_in": "r²SCAN+rVV10", "starting_structure": "a calculated one, made by putting other elements into a structure from the Materials Project or the Crystallography Open Database and relaxing it with the learned potential PET-OMat"}, "values": {"r²SCAN_gap_without_the_coupling_eV": 0.62, "r²SCAN_gap_with_the_coupling_eV": 0.62, "valence_top_at": "zone-boundary point k = (1, 0, 0)", "conduction_bottom_at": "Γ", "valence_spin_splitting_meV": 0, "valence_spin_splitting_coefficient_α_eV_Å": 0.06, "conduction_spin_splitting_meV": 0, "conduction_spin_splitting_coefficient_α_eV_Å": 0.18}, "ground_state": {"method": "r²SCAN+rVV10", "program": "dft", "energy_above_hull_meV_per_atom": 36, "magnetic_order": "none"}, "notes_on_the_results": {"notes": ["r²SCAN's gap with the coupling, 0.62 eV, is well under HSE06's with spin–orbit coupling, 1.16, which can make the spin splittings many times too large.", "Without the coupling, neither edge is a threefold level that lies clear of the other bands, so no split-off energy is given.", "Spins at the valence edge: the band's two branches lie within 1 meV of each other. Near the zone-boundary point k = (1, 0, 0) they part by 2αk, with a linear coefficient α of 0.06 eV Å along [0 1 0] and next to nothing across it. The spins keep mostly to one axis, along [2 0 −1]. Their component along it makes up 95% of their squared length, with each direction of k weighted by its splitting squared. By the same measure, Rashba's pattern makes up 65%.", "Spins at the conduction edge: the band's two branches lie within 1 meV of each other. Near Γ they part by 2αk, with a linear coefficient α of 0.18 eV Å along [0 1 0], 0.11 along [0 0 1], and next to nothing at right angles to both. The spins circle round the point at right angles to k, in Rashba's pattern. Their component along any one axis makes up at most 71% of their squared length, with each direction of k weighted by its splitting squared. By the same measure, Rashba's pattern makes up 92%."]}, "run_times": {"this_property": ["r²SCAN single point, 2 runs (8 atoms): 10 s (48 k-points) and 22 s (200 k-points) on 4 vCPUs (AMD EPYC).", "r²SCAN single point with band energies (8 atoms, 120 k-points, bands at 146 k-points): 12 s on 16 vCPUs (AMD EPYC).", "r²SCAN single point with band energies (8 atoms, 120 k-points, bands at 21 k-points): 20 s on 4 vCPUs (AMD EPYC).", "r²SCAN+SOC single point with band energies (8 atoms, 64 k-points, with a search for the band edges over many further k-points): 33 s on 16 vCPUs (AMD EPYC).", "Together these used 15 vCPU-minutes."]}}